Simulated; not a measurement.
{"formula": "Sc2RuAuC", "space_group": "P4/mmm", "property": "Bader charges", "method": {"name": "r²SCAN, with Bader's analysis of the density", "program": "our DFT code", "known_error": "In our tests on over 100 crystals, our DFT code's and VASP's mean charges of an element differed by 0.01 e in the median, and by about 0.3 e at most, in perchlorates, where our DFT code's match a calculation with all the electrons."}, "notes": ["A Bader charge is not an oxidation state: in a salt it's usually smaller, and in an alloy it also counts how the atoms share the space.", "Our own script averages the atoms' charges, and gives any maximum of the density on a bond between two like atoms of a non-metal or metalloid to those atoms.", "Electrons between the atoms, as in an electride, count as an atom's unless the density has a maximum there.", "The values leave out spin–orbit coupling."], "structure": {"cell": {"a": 4.544, "c": 3.868}, "sites": [["Sc", "2e", 0, 0.5, 0.5], ["Ru", "1a", 0, 0, 0], ["Au", "1c", 0.5, 0.5, 0], ["C", "1b", 0, 0, 0.5]], "relaxed_in": "r²SCAN", "starting_structure": "a calculated one from the Alexandria database"}, "values": {"mean_charges_e": {"Sc": 1.69, "Ru": -0.18, "Au": -1.57, "C": -1.64}, "mean_basin_volumes_Å3": {"Sc": 10.3, "Ru": 19.1, "Au": 28.3, "C": 11.8}}, "ground_state": {"method": "r²SCAN", "program": "our DFT code", "energy_above_hull_meV_per_atom": 39, "magnetic_order": "none"}, "run_times": {"this_property": ["Our DFT code, r²SCAN single point with Bader charges (5 atoms, 1,134 k-points): 12 s on 4 vCPUs (AMD EPYC)."]}}